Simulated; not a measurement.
{"material": "amorphous SiO₂/largely crystalline HfO₂ with an oxide layer of 50% Ce and 50% Cs, at 3.6×10¹⁴ cations/cm²", "family": "thinner and thicker dipole layers between amorphous silica and largely crystalline hafnia", "design": {"dopant": "Ce", "codopant": "Cs", "share": 50, "cations": 4}, "added_cations_1e14_per_cm2": {"Ce": 1.81, "Cs": 1.81}, "method": "Learned potentials made this structure. NEP89 quenched the two films, and PET-MAD relaxed them, and then, with every mass set to 25 u, melted the middle of the stack at 5000 K, held it at 3200 K for 4.5 ps, cooled it to 1400 K in 9 ps and then to 100 K, and relaxed it. r²SCAN at 500 eV (PAW, Γ point, dipole correction) then relaxed it for up to 12 steps, towards 0.12 eV/Å. Atoms tagged 0 stayed where the potentials put them, and those tagged 2 moved as one body. The undoped stacks' and crystalline oxides' values were calculated beforehand in the DFT code, with the same PAW files. A threshold shift is the vacuum step of a blank, which is the same stack with a layer of HfO₂, less this stack's. The blank's layer has as many cations as this one. What HSE06 adds to the blank is taken from a blank with eight. No cell was tested for whether bonds still join the silica to the hafnia.", "check_against_measurements": "At this dose the method failed its check. With La, Al and Y, mean shifts from the blank were 0.165 V off, where predicting no shift gives 0.166, though the three came out in the measured order. From the stack with no layer, which wasn't the check's zero, they were 0.05 V off. The measured values were interpolated or scaled from other doses, and the other elements and quantities are unchecked at this one. No measured shift was compared for Ce. No measured shift was compared for Cs.", "limits": "There is no silicon channel, gate metal or fixed charge, and the layer was put at the interface by hand. The potentials have no explicit long-range electrostatics. PET-MAD's energies favour large dipoles more than r²SCAN's do, so it probably exaggerates differences between layers. The slab's free faces can set its gap. The melt's height is fixed by an assumed volume for each oxide, which the added thickness mostly repeats.", "note": "This is one small glass. Its step scatters from glass to glass by 0.6 to 1.2 V, depending on the layer, so only the mean of many is a prediction. A state's shares are as the DFT code divides it among the atoms, and another division would give other shares.", "zero_of_the_shifts": "The blank only adds HfO₂ to HfO₂, which should shift nothing, yet its vacuum step lies 0.21 ± 0.05 V from that of the stack with no layer, for an unknown cause. So the zero of these shifts is unsure by about that much, and those from the blank were mostly more negative than the measured ones.", "threshold_shift_of_all_cells_V": {"mean": -0.886, "standard_error": 0.075, "cells": 119, "mean_from_the_stack_with_no_layer": -0.658}, "r2SCAN": {"vacuum_step_hafnia_less_silica_eV": -0.265, "slab_gap_eV": 1.433, "highest_filled_state_shares": {"O": 0.95, "Si": 0.0, "Hf": 0.05, "Cs": 0.0, "Ce": 0.0}, "lowest_empty_state_shares": {"O": 0.03, "Si": 0.0, "Hf": 0.0, "Cs": 0.0, "Ce": 0.97}, "threshold_shift_V": -1.116, "largest_force_left_eV_per_angstrom": 0.083, "dopants": {"Ce": {"effective_coordination_number": 5.31, "oxygen_bond_angstrom": 2.239, "share_of_its_oxygens_on_Si": 0.91, "share_of_its_oxygens_on_Hf": 0.45}, "Cs": {"effective_coordination_number": 6.19, "oxygen_bond_angstrom": 3.341, "share_of_its_oxygens_on_Si": 0.69, "share_of_its_oxygens_on_Hf": 0.54}}, "Si_O_Si_bridges": 41, "oxygens_on_one_Si": 14, "O_O_bonds": 0}, "structure_from_the_learned_potentials": {"cell_angstrom": [10.5, 10.5, 28.0], "elements": "O O Si O O O O O O O Si O O O Si Si O O Si Si O O Si Si O O Si O Si Si O Si Si Si Si Si O Si Si O Si O Si O O O O O Si O O O O O O Si O O O O O O O Si O O Si O O O O O Hf O O Hf O O O O O Hf Hf Hf O Hf O O O O Hf O O O Hf O O Hf Hf O O O O O O O Hf O O O Hf Hf Hf O O O O O O O O Hf O O O Hf Hf Hf O Hf O Hf O O Hf O O O O Hf Hf Hf O O O O Cs O O Cs Ce O Ce", "tags": "010111010010110100001001011111000111000000000101000011110111110111111000211212212211112222212211112211211212211121122121221121121222211211221221111111111", "positions_angstrom": [[8.918, 8.432, 8.188], [8.824, 6.534, 15.164], [9.775, 1.052, 6.954], [8.013, 10.244, 9.756], [7.876, 7.039, 12.738], [6.911, 10.47, 17.385], [4.837, 8.443, 7.786], [9.168, 8.956, 14.158], [6.283, 1.078, 8.402], [0.777, 1.049, 6.367], [6.887, 6.899, 11.46], [5.702, 6.305, 5.357], [1.086, 10.109, 10.034], [4.647, 6.409, 9.715], [7.134, 6.383, 6.23], [2.14, 9.062, 10.615], [3.78, 4.45, 5.102], [2.109, 9.531, 5.242], [1.842, 8.138, 6.083], [5.511, 2.351, 7.756], [5.491, 7.428, 12.082], [2.535, 3.349, 7.056], [4.111, 5.93, 5.753], [8.666, 4.835, 10.248], [6.579, 3.515, 7.533], [10.396, 6.936, 12.827], [0.545, 1.085, 9.722], [1.493, 7.556, 10.707], [2.394, 10.072, 13.506], [8.451, 8.728, 9.694], [4.159, 5.885, 7.377], [8.142, 3.76, 7.255], [2.794, 3.078, 8.625], [8.903, 2.253, 11.559], [10.459, 7.187, 11.21], [9.073, 7.387, 13.807], [8.94, 2.442, 6.655], [2.239, 0.499, 5.94], [9.228, 8.556, 6.597], [8.087, 7.658, 5.828], [5.133, 6.892, 8.22], [8.111, 5.044, 6.23], [3.501, 2.99, 5.792], [4.367, 2.756, 8.825], [4.866, 2.257, 6.282], [10.308, 1.686, 10.984], [2.849, 6.98, 5.434], [7.211, 5.432, 10.76], [3.508, 9.333, 8.115], [3.264, 0.193, 7.221], [6.653, 6.576, 7.772], [2.259, 8.384, 7.652], [7.17, 7.878, 10.183], [9.591, 8.493, 10.814], [9.833, 5.988, 10.297], [6.493, 0.409, 15.839], [0.204, 7.961, 6.14], [2.675, 4.518, 9.434], [7.565, 2.055, 10.623], [3.828, 4.892, 11.867], [5.751, 0.184, 11.027], [3.728, 0.566, 13.588], [8.663, 4.085, 8.766], [6.81, 0.771, 9.961], [3.464, 9.321, 9.701], [9.107, 3.863, 11.466], [3.719, 5.272, 10.395], [1.799, 2.017, 9.272], [8.764, 1.727, 13.049], [9.102, 10.183, 6.345], [2.8, 1.732, 5.009], [9.939, 0.973, 8.574], [10.31, 8.034, 22.564], [4.88, 0.223, 19.439], [1.302, 5.204, 19.35], [6.81, 2.786, 22.567], [10.368, 1.997, 18.619], [1.563, 4.08, 22.938], [3.31, 1.311, 21.177], [5.13, 8.088, 19.177], [10.308, 9.286, 20.981], [3.31, 2.785, 22.564], [6.712, 4.195, 18.804], [10.426, 8.977, 18.817], [2.255, 2.823, 18.026], [10.157, 3.953, 18.825], [8.56, 1.641, 22.991], [3.31, 6.562, 21.179], [6.811, 6.561, 21.178], [8.559, 9.33, 22.939], [8.56, 5.449, 21.466], [8.553, 0.008, 19.327], [10.311, 6.564, 21.175], [1.559, 1.639, 22.989], [3.837, 10.246, 15.744], [8.206, 3.039, 18.063], [10.307, 1.938, 16.043], [1.275, 1.189, 17.328], [3.31, 8.035, 22.566], [5.06, 1.639, 22.99], [1.568, 0.001, 19.297], [10.434, 7.554, 17.282], [10.31, 1.312, 21.178], [1.888, 0.373, 15.461], [8.643, 7.948, 18.945], [5.061, 6.889, 22.991], [5.101, 6.705, 17.649], [6.809, 9.285, 20.982], [10.309, 4.036, 20.984], [0.932, 0.04, 13.062], [6.95, 9.063, 18.849], [8.603, 6.575, 17.22], [6.812, 8.034, 22.566], [3.311, 6.014, 16.973], [6.878, 7.772, 17.224], [5.056, 4.08, 22.939], [8.557, 4.081, 22.941], [3.276, 0.52, 17.611], [6.81, 1.312, 21.179], [5.935, 9.721, 14.838], [8.562, 6.889, 22.991], [5.06, 0.199, 21.466], [6.708, 5.33, 17.139], [4.075, 8.652, 16.992], [3.31, 4.035, 20.981], [3.75, 2.023, 19.016], [8.734, 1.199, 17.588], [1.559, 0.199, 21.463], [5.194, 5.497, 19.296], [5.06, 5.449, 21.466], [5.059, 9.329, 22.939], [8.559, 0.2, 21.466], [6.81, 4.034, 20.983], [1.818, 7.965, 18.859], [3.441, 9.281, 18.839], [1.558, 9.33, 22.937], [10.205, 10.208, 17.247], [8.575, 5.267, 19.265], [3.31, 9.284, 20.981], [10.31, 2.785, 22.567], [1.507, 6.282, 17.727], [1.559, 5.45, 21.466], [1.559, 6.889, 22.991], [5.353, 2.828, 18.486], [10.359, 5.046, 17.171], [5.182, 1.324, 15.894], [1.977, 4.244, 14.124], [3.097, 8.852, 14.366], [7.909, 1.134, 15.561], [6.798, 3.894, 14.295], [5.139, 9.468, 12.705], [2.835, 9.365, 12.018], [9.916, 0.452, 14.503]]}, "structure_after_r2SCAN": {"cell_angstrom": [10.5, 10.5, 28.0], "elements": "O O Si O O O O O O O Si O O O Si Si O O Si Si O O Si Si O O Si O Si Si O Si Si Si Si Si O Si Si O Si O Si O O O O O Si O O O O O O Si O O O O O O O Si O O Si O O O O O Hf O O Hf O O O O O Hf Hf Hf O Hf O O O O Hf O O O Hf O O Hf Hf O O O O O O O Hf O O O Hf Hf Hf O O O O O O O O Hf O O O Hf Hf Hf O Hf O Hf O O Hf O O O O Hf Hf Hf O O O O Cs O O Cs Ce O Ce", "tags": "010111010010110100001001011111000111000000000101000011110111110111111000211212212211112222212211112211211212211121122121221121121222211211221221111111111", "positions_angstrom": [[8.918, 8.432, 8.188], [8.918, 6.533, 15.1], [9.775, 1.052, 6.954], [8.035, 10.282, 9.768], [7.918, 6.992, 12.678], [7.02, 10.496, 17.296], [4.837, 8.443, 7.786], [9.176, 8.962, 14.043], [6.283, 1.078, 8.402], [0.777, 1.049, 6.367], [6.894, 6.906, 11.429], [5.702, 6.305, 5.357], [1.057, 10.146, 10.066], [4.596, 6.438, 9.707], [7.134, 6.383, 6.23], [2.131, 9.111, 10.63], [3.78, 4.45, 5.102], [2.109, 9.531, 5.242], [1.842, 8.138, 6.083], [5.511, 2.351, 7.756], [5.504, 7.388, 12.077], [2.535, 3.349, 7.056], [4.111, 5.93, 5.753], [8.659, 4.868, 10.222], [6.579, 3.515, 7.533], [10.433, 6.946, 12.772], [0.533, 1.116, 9.729], [1.501, 7.588, 10.649], [2.44, 10.212, 13.574], [8.446, 8.76, 9.689], [4.159, 5.885, 7.377], [8.142, 3.76, 7.255], [2.794, 3.078, 8.625], [8.858, 2.307, 11.519], [10.476, 7.201, 11.156], [9.106, 7.385, 13.744], [8.94, 2.442, 6.655], [2.239, 0.499, 5.94], [9.228, 8.556, 6.597], [8.087, 7.658, 5.828], [5.133, 6.892, 8.22], [8.111, 5.044, 6.23], [3.501, 2.99, 5.792], [4.367, 2.756, 8.825], [4.866, 2.257, 6.282], [10.281, 1.782, 10.951], [2.849, 6.98, 5.434], [7.194, 5.472, 10.667], [3.508, 9.333, 8.115], [3.264, 0.193, 7.221], [6.653, 6.576, 7.772], [2.259, 8.384, 7.652], [7.153, 7.929, 10.18], [9.59, 8.499, 10.793], [9.85, 5.996, 10.25], [6.621, 0.455, 15.764], [0.204, 7.961, 6.14], [2.652, 4.531, 9.402], [7.535, 2.102, 10.574], [3.475, 5.167, 11.9], [5.734, 0.188, 10.982], [3.833, 0.643, 13.504], [8.663, 4.085, 8.766], [6.805, 0.787, 9.954], [3.442, 9.358, 9.698], [9.051, 3.921, 11.475], [3.556, 5.404, 10.399], [1.798, 2.02, 9.263], [8.692, 1.742, 12.987], [9.102, 10.183, 6.345], [2.8, 1.732, 5.009], [9.939, 0.973, 8.574], [10.416, 8.079, 22.465], [4.967, 0.27, 19.331], [1.411, 5.243, 19.251], [6.915, 2.832, 22.467], [10.505, 2.037, 18.48], [1.668, 4.125, 22.839], [3.415, 1.356, 21.078], [5.228, 8.123, 19.098], [10.414, 9.331, 20.881], [3.416, 2.83, 22.465], [6.81, 4.219, 18.719], [10.536, 9.021, 18.721], [2.381, 2.851, 17.875], [10.266, 3.995, 18.73], [8.666, 1.686, 22.892], [3.415, 6.607, 21.08], [6.917, 6.606, 21.079], [8.664, 9.375, 22.839], [8.666, 5.494, 21.366], [8.657, 0.055, 19.228], [10.416, 6.609, 21.076], [1.664, 1.684, 22.89], [4.02, 10.263, 15.694], [8.325, 3.066, 18.01], [10.479, 1.973, 15.868], [1.386, 1.236, 17.185], [3.416, 8.08, 22.466], [5.165, 1.684, 22.891], [1.678, 0.049, 19.19], [10.525, 7.59, 17.2], [10.415, 1.358, 21.079], [2.038, 0.294, 15.274], [8.748, 8.0, 18.868], [5.166, 6.934, 22.891], [5.212, 6.73, 17.569], [6.915, 9.33, 20.883], [10.415, 4.081, 20.885], [1.004, 0.193, 12.998], [7.044, 9.097, 18.769], [8.693, 6.612, 17.188], [6.917, 8.079, 22.466], [3.42, 6.066, 16.896], [6.985, 7.806, 17.148], [5.161, 4.125, 22.84], [8.662, 4.126, 22.841], [3.364, 0.539, 17.487], [6.916, 1.357, 21.079], [6.052, 9.776, 14.765], [8.668, 6.934, 22.892], [5.165, 0.244, 21.366], [6.806, 5.349, 17.05], [4.218, 8.676, 16.91], [3.415, 4.08, 20.881], [3.834, 2.059, 18.929], [8.841, 1.231, 17.526], [1.664, 0.244, 21.364], [5.307, 5.53, 19.205], [5.165, 5.494, 21.367], [5.165, 9.374, 22.84], [8.664, 0.245, 21.366], [6.915, 4.079, 20.883], [1.92, 8.008, 18.757], [3.54, 9.309, 18.754], [1.664, 9.375, 22.837], [10.316, 10.256, 17.138], [8.68, 5.33, 19.138], [3.416, 9.329, 20.882], [10.416, 2.83, 22.467], [1.612, 6.316, 17.635], [1.665, 5.495, 21.367], [1.664, 6.934, 22.891], [5.444, 2.856, 18.422], [10.492, 5.065, 17.071], [5.32, 1.381, 15.833], [1.546, 4.409, 14.07], [3.284, 8.91, 14.269], [8.025, 1.203, 15.508], [6.773, 3.932, 14.313], [5.08, 9.442, 12.65], [2.799, 9.408, 12.037], [9.928, 0.483, 14.38]]}, "run_times": ["melt and quench of 2 cells with the learned potential PET-MAD, 64 runs (153 atoms): 3,071 to 5,132 s each on 4 vCPUs (AMD EPYC, Intel Xeon).", "r²SCAN relaxation, 125 runs (153 atoms): 310 to 4,930 s each on 16 vCPUs (AMD EPYC, Intel Xeon).", "HSE06 single point, 4 runs (153 atoms): 398 to 984 s each on 16 vCPUs (AMD EPYC, Intel Xeon).", "r²SCAN relaxation, with no result as it passed its time limit: 21,604 s on 16 vCPUs (AMD EPYC)."]}